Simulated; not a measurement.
{"formula": "Sr2Zr7O16", "space_group": "R-3", "property": "point defect", "of": {"defect": "Li on Sr's site"}, "method": {"name": "r²SCAN supercell at one k-point, searched from several starting structures in PBEsol, corrected for its size, and set against HSE06's band edges", "program": "VASP 6.6.1, with our DFT code for the band edges and the permittivity, and pydefect 0.10.1 for the correction", "known_error": "Twenty-four acceptors' levels were 0.26 eV from measured ones on average, and mostly too deep; formation energies were 0.5 eV off for Schottky and Frenkel pairs, nearly all in halides, and a like calculation of neutral oxygen vacancies was 0.8 eV off."}, "notes": ["Charges from +3 to −1 were calculated, in a supercell of 75 atoms whose images lie 9.7 Å apart. There, at one mean-value k-point, away from Γ, VASP relaxed 18 defect structures with PBEsol, and then, with r²SCAN, the best at each charge that the defect held. A relaxation stops, often at its first step in the second functional, once it is predicted to gain under 4 meV more in the first or 8 meV in the second, and that gain is counted. One that runs out of steps may have up to 50 meV left. The size correction (after Kumagai and Oba) uses a static permittivity of 20 to 22 by axis.", "This Li has no valence electron left to give once the defect's charge is −1, so at +1 the further holes are on the host's atoms. Only the nearest neighbours are listed, so longer bonds may be left out. HSE06 often makes so wide a gap too narrow, by a few tenths of an eV or, in the widest, by over 2 eV, so levels may lie further from one edge or both than is given, and one just inside the true gap may be missed. The edges' error also passes into the formation energies of charged states, and of those with a shallow or localised carrier.", "The remaining notes are on the crystal's structure and ground state.", "The gap in r²SCAN is typically 20 to 30% too narrow, by our tests."], "values": {"host_band_gap_eV": 5.67, "stable_charges": [2, 1, -1], "transition_levels": [{"charges": "+2/+1", "above_valence_band_eV": 0.98, "below_conduction_band_eV": 4.68}, {"charges": "+1/-1", "above_valence_band_eV": 1.31, "below_conduction_band_eV": 4.36}], "formation_energy_with_fermi_level_at_valence_band_top_eV": {"+2": -0.27, "+1": 0.71, "-1": 3.33}, "formation_energy_with_fermi_level_in_mid_gap_eV": 0.5, "growth_for_these_energies": {"favours_the_defect": "most", "chemical_potentials_from_elements_at_0_K_eV": {"Li": -2.71, "Sr": -5.7}, "in_equilibrium_with": ["O₂ gas at 1000 K and 1 bar", "solid ZrO₂ from the Materials Project", "solid Li₂ZrO₃ from the Materials Project"]}, "unpaired_electrons": {"+2": 1, "+1": 0, "-1": 0}}, "structure": {"cell": {"a": 6.417, "c": 26.833}, "sites": [["Sr", "6c", 0, 0, 0.3335], ["Zr", "3a", 0, 0, 0], ["Zr", "18f", 0.0015, 0.3715, 0.885], ["O", "6c", 0, 0, 0.2367], ["O", "6c", 0, 0, 0.4283], ["O", "18f", 0.0057, 0.2802, 0.9577], ["O", "18f", 0.0135, 0.2898, 0.1367]], "relaxed_in": "r²SCAN", "starting_structure": "a calculated one from the Materials Project"}, "ground_state": {"method": "r²SCAN", "program": "our DFT code", "energy_above_hull_meV_per_atom": 0, "magnetic_order": "none"}, "notes_on_the_results": {"notes": ["Aligned by the mean electrostatic potential, HSE06's valence-band top lies 0.72 eV below r²SCAN's, and its conduction-band bottom 0.38 eV above r²SCAN's, whose gap is 4.57 eV with the supercell's settings. Unless it is said below, a deep level stays put while those edges move, so its depth changes by that edge's shift.", "The level (+1/−1) takes more than one electron at once (negative U), and there the charge 0 lies 0.32 eV higher with its hole self-trapped (and its self-interaction taken out).", "At a charge of −1, it has 4 O at 2.08 to 2.51 Å, where Sr had 8 O at 2.54 to 2.62 Å (of which 4 O are now 2.97 to 3.33 Å away), and lies 0.7 Å off the site. At a charge of +1, it has 4 O at 2.03 to 2.24 Å, where Sr had 8 O at 2.54 to 2.62 Å (of which 4 O are now 2.84 to 3.21 Å away), and lies 0.6 Å off the site, and one O atom has moved 1.8 Å off its site, and two O have formed a bond of 1.50 Å. At a charge of +2, with one unpaired electron and 87% of the atoms' spin on two O, it has 5 O at 1.99 to 2.65 Å, where Sr had 8 O at 2.54 to 2.62 Å (of which 3 O are now 2.94 to 3.12 Å away), and lies 0.7 Å off the site, and one O atom has moved 1.7 Å off its site, and two O have formed a bond of 1.35 Å.", "The following capture's numbers are only for information, and aren't settled, since one of its two states is never stable. At a charge of 0 the defect can capture an electron from the conduction-band bottom, which frees 4.68 eV. The atoms then move, by 2.7 amu^½ Å in mass-weighted distance, and give 1.22 eV to phonons, so the emission peaks at 3.45 eV. Of that relaxation, 0.34 eV is the correction for the cell's size, mostly for the ions' polarisation beyond it. The motion and its forces are only those within the cell. By the forces that set off that motion, the phonons' mean energy is 52 meV, and so the Huang–Rhys factor is 24. That makes the band 0.59 eV wide at half its height in the cold, and 0.68 eV at 300 K. The two states' parabolas cross 2.4 eV up, which is the classical barrier to capture without light. Any error in HSE06's gap passes into these energies. This capture is at the level (0/−1), 0.99 eV above the valence-band top and 4.68 eV below the conduction-band bottom. That isn't among the levels above, since the state at a charge of 0 misses being stable by 0.32 eV where it comes nearest. In that state the hole traps itself. 76% of its orbital is on one O. The O's 2 bonds to Zr, of 2.00 to 2.06 Å, lengthen by 0.16 Å, and its bond to Sr, of 2.54 Å, lengthens by 0.07 Å. Farther out, one Li at 3.26 Å moves most, by 0.31 Å.", "With the Fermi level at the valence-band top, the formation energy is 2.34 eV at a charge of 0. By these runs that charge is never stable.", "O₂ is taken as no richer than at 1000 K and 1 bar, and all else is at 0 K. With the Fermi level less than 0.14 eV above the valence-band top, or less than 2.33 eV below the conduction-band bottom, its energy is below zero, so it would form until it had pushed the Fermi level back."]}, "run_times": {"this_property": ["Our DFT code, r²SCAN single point (25 atoms, 32 k-points): 5 s on 4 vCPUs (AMD EPYC 9R45).", "Our DFT code, HSE06 single point with band energies (25 atoms, 25 k-points, bands at 3 k-points): 96 s on 16 vCPUs (AMD EPYC).", "Our DFT code, r²SCAN single point with band energies (25 atoms, 81 k-points, bands at 4 k-points): 15 s on 4 vCPUs (Intel Xeon 6975P-C).", "Our DFT code, r²SCAN DFPT Γ-point phonons, permittivity and Born charges with their ground state (25 atoms, 32 k-points, further k-points of its own for the field's response): 51 s on 16 vCPUs (AMD EPYC).", "pydefect, finite-size charge corrections, 31 runs: 2 to 4 s each on 4 vCPUs (AMD EPYC), summing to 82 s.", "Its runs, timed or not, include those on the perfect crystal, and any on an element, but not those behind its hull of competing phases."]}}